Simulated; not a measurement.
{"formula": "Sr2ZnAs2", "space_group": "Cmc2_1", "property": "dielectric response", "method": {"name": "r²SCAN perturbation theory for the field, and r²SCAN+rVV10 finite displacements for the vibrations, at 0 K", "program": "dft", "known_error": "In our tests against measurements, in r²SCAN, electronic permittivities of main-group and closed-shell compounds were typically 4% too high (65 crystals), and static ones under 20 were 4% off (85, mostly measured at room temperature)."}, "notes": ["In our tests on crystals that have gaps under 1.5 eV and no Pb or Bi, the electronic permittivity was up to 40% off.", "The indices and the reflectance, at normal incidence, hold well below the gap and above the vibrations, and the polarisability is by Clausius and Mossotti's relation. A single permittivity is a mean over directions, and the single index and the reflectance follow from the mean electronic permittivity. The principal indices are listed lowest first, and the birefringence is their spread.", "Tensors have x along a and y in the plane of a and b, and a Born tensor is that of the atom at its site's listed position, with a row for each direction of the field. An element's sites are numbered in the structure's order.", "The listed frequencies are harmonic, at Γ and transverse, with each degenerate set given once. Stability away from Γ wasn't calculated.", "The static permittivity is for a cell that keeps its shape, so it leaves out any part from a piezoelectric strain."], "caution": "Some of these results are doubtful; see the notes after them.", "values": {"static_permittivity": 16.4, "electronic_permittivity": 9.06, "ionic_permittivity": 7.34, "refractive_index": 3.01, "principal_refractive_indices": [2.967, 3.025, 3.035], "birefringence": 0.068, "reflectance_below_the_gap": 0.251, "electronic_polarisability_Å3_per_formula_unit": 23.3, "static_permittivity_tensor": [[14.8, 0, 0], [0, 17.0, 0], [0, 0, 17.4]], "electronic_permittivity_tensor": [[9.21, 0, 0], [0, 8.8, 0], [0, 0, 9.15]], "born_charges_e": [{"site": "Sr1", "mean": 1.97, "tensor": [[2.18, 0, 0], [0, 1.29, -0.09], [0, -0.12, 2.45]]}, {"site": "Sr2", "mean": 2.41, "tensor": [[2.17, 0, 0], [0, 3.23, -0.62], [0, -0.64, 1.84]]}, {"site": "Zn", "mean": 1.81, "tensor": [[2.13, 0, 0], [0, 1.48, -0.11], [0, 0.33, 1.81]]}, {"site": "As1", "mean": -3.08, "tensor": [[-3.49, 0, 0], [0, -3.06, -0.25], [0, 0, -2.69]]}, {"site": "As2", "mean": -3.11, "tensor": [[-2.99, 0, 0], [0, -2.93, 0.52], [0, 0.16, -3.41]]}], "infrared_active_frequencies_cm-1": [73, 73, 79, 90, 90, 99, 103, 118, 120, 135, 137, 149, 152, 161, 162, 166, 169, 172, 178, 187, 189, 195], "permittivity_that_each_adds": [0.38, 0.62, 0.08, 0.03, 0.02, 0.23, 0.01, 0.05, 0.16, 1.5, 0.27, 0.15, 0.02, 0.22, 1.2, 0.16, 1.27, 0.24, 0.11, 0.09, 0.54, 0.01], "other_optical_frequencies_cm-1": [76, 102, 126, 148, 189], "highest_polar_longitudinal_frequency_cm-1": 223}, "structure": {"cell": {"a": 4.323, "b": 16.443, "c": 7.539}, "sites": [["Sr", "4a", 0, 0.0326, 0], ["Sr", "4a", 0, 0.2065, 0.3288], ["Zn", "4a", 0, 0.4075, 0.1462], ["As", "4a", 0, 0.1659, 0.7259], ["As", "4a", 0, 0.4372, 0.7949]], "relaxed_in": "r²SCAN+rVV10", "starting_structure": "a calculated one from the Open Quantum Materials Database"}, "ground_state": {"method": "r²SCAN+rVV10", "program": "dft", "energy_above_hull_meV_per_atom": 5, "magnetic_order": "none"}, "notes_on_the_results": {"notes": ["The least direct gap is only 0.86 eV in r²SCAN+rVV10, whose gaps are usually too narrow, so the electronic permittivity and the figures that grow with it may be too large. In our tests r²SCAN's ε∞ was 7% above measurement in GaAs, but 29% in Cu₂O, whose band edge has d states.", "Of the 7.34 that the ions add to the mean permittivity, 1.50 comes from the vibration at 135 cm⁻¹ (kinetic energy 54% Sr and 44% As), 1.27 from that at 169 cm⁻¹ (60% As and 39% Sr) and 1.20 from that at 162 cm⁻¹ (53% As and 37% Sr). The lowest vibration that adds 0.1 or more is at 73 cm⁻¹ (49% Zn, 27% Sr and 24% As), and adds 0.38. The polar vibrations' mean frequency, weighted by what each adds and taken over inverse squares, is 123 cm⁻¹.", "The lowest optical vibration's kinetic energy is 49% Zn, 27% Sr and 24% As, and the highest one's 49% As, 31% Zn and 20% Sr.", "The remaining notes are on the crystal's structure and ground state.", "The crystal lies 5 meV per atom above another structure of this formula, one built by analogy with a form of Ba₂ZnAs₂, in space group Ibam.", "At its size, the gap in r²SCAN+rVV10 is typically 20 to 40% too narrow, by our tests, and can be under half the real one."]}, "run_times": {"this_property": ["r²SCAN+rVV10 finite-difference Γ-point phonons with their ground state (10 atoms, 80 k-points): 73 s on 16 vCPUs (AMD EPYC).", "r²SCAN DFPT permittivity and Born charges with their ground state (10 atoms, 80 k-points, 270-point k-mesh for the density and further k-points of its own for the field's response): 2.1 min on 16 vCPUs (AMD EPYC).", "Together these used 53 vCPU-minutes."]}}